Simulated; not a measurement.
{"material": "A free film of monoclinic (P2₁/c) ZrO2 with (111) faces, 5 layers of cations thick, at its crystal's own lattice, with 5 × (H2O taken up) on each face of the cell", "series": ["A free film of monoclinic (P2₁/c) ZrO2 with (111) faces, 5 layers of cations thick, at its crystal's own lattice, with both faces ended alike. What changes is the ending.", "A free film of a compound in the phase monoclinic (P2₁/c) with (111) faces, 5 layers of cations thick, at its crystal's own lattice, with 5 × (H2O taken up) on each face of the cell. What changes is the compound.", "A free film of ZrO2 with faces that come from the fluorite cube's {111}, 5 layers of cations thick, at its crystal's own lattice, with 5 × (H2O taken up) on each face of the cell. What changes is the phase and its face.", "A free film of monoclinic (P2₁/c) ZrO2 with (111) faces, 5 layers of cations thick, at its crystal's own lattice, with n × (H2O taken up) on each face of the cell. What changes is the number n."], "method": "Plane-wave PAW DFT in VASP 6.6.1, with static nuclei and a 600 eV cutoff, on a neutral periodic film of Zr20O50H20 with 14 Å of vacuum and a dipole correction. It was cut from the crystal's r²SCAN+rVV10 structure (indexed on a cell of 5.130, 5.234 and 5.291 Å at 90.0°, 99.1° and 90.0°), with a face of 7.328 × 7.442 Å at 115.0°. Energies are on a 1×2 k-mesh that is shifted off Γ. Levels are on a 2×2 one with Γ, which can miss a band's edge, and so are HSE06's energies, as differences from r²SCAN+rVV10's. One-shot HSE06 is HSE06's energy and levels on r²SCAN+rVV10's orbitals, without self-consistency. There is no vibrational energy, substrate or electrode. The learned potential PET-MAD, with an electrostatic term of ours, relaxed 2337 arrangements of a face on 3 cuts of the crystal, with the inside held, and then 80 whole films. With its steps, r²SCAN+rVV10 relaxed 6 structures, and this is the lowest that keeps the phase. The others ended +0.06, +0.12, +0.12, +0.12 and +0.13 eV from it. No larger cell was searched, and no other phase unless the film fell into it. Every atom was free, with no symmetry. The other functionals' values are single points on that structure and on its crystal's. By our own marks, a film keeps its phase if at most a twentieth of its middle layers' bonds break, as few are new, and as vectors they lie within 0.42 Å of the crystal's on average. A bond that moves by over 1.2 Å counts as broken.", "known_errors": ["r²SCAN+rVV10's adsorption energies of water, with no vibrations, against 10 heats measured on oxides' powders: 39% off on average (our mark is 25%), and 10 are too large in size; the changes between them are 59% off (mark 50%), and 26 of 33 go the right way. This missed our marks.", "r²SCAN+rVV10's adsorption energies of water and ammonia, with no vibrations, against 6 from thermal desorption off single faces of TiO2 and MgO: 24% off on average (our mark is 25%), and 5 are too large in size; the changes between them are 40% off (mark 50%), and 6 of 6 go the right way. This met our marks.", "r²SCAN+rVV10's surface energies with water, against 7 measured on powders: 62% off on average (our mark is 25%), and 0 are too large in size; the changes between them are 92% off (mark 50%), and 13 of 17 go the right way. This missed our marks.", "The crystals' ionisation energies in HSE06, one-shot or self-consistent, against 9 from photoemission on oxides and GaN: 7% off on average (our mark is 10%), and 3 are too large in size; the changes between them are 71% off (mark 50%), and 24 of 27 go the right way. This missed our marks.", "A search with twice the effort, from another seed, found a lower form, by over 0.02 J/m², in 3 of 34 films with an ending or moved ions that keep their phase. The largest gain was 0.09 J/m², or 8% of their mean surface energy.", "The records give the forms so found, but a film with no such start may have missed as much.", "With hydrogen on the faces, the levels depend on which of several nearly tied arrangements is lowest. In 33 of our first 94 watered films with several forms, those within 0.1 eV of each other differed by over 0.5 eV in the vacuum's step, and by up to 1.9 eV, or 30% of an ionisation energy.", "In PBEsol, Quantum ESPRESSO's energies for each area differ from VASP's by 1.1% on average, in 82 of our bare films.", "On average over the 319 of our bare ZrO2 films that had both, one-shot HSE06 differs from self-consistent HSE06 by 0.2% in the energy for each area, +0.05 eV (+0.6%) in the ionisation energy and +0.12 eV (+2.4%) in the gap."], "doubts": ["Some of these results are doubtful; see the notes after them."], "thickness_at_the_crystal's_density_nm": 1.42, "r²SCAN+rVV10_phase": "Of the 56 bonds that its middle has as cut, it has broken 0, and it has made 0 new. As vectors they lie 0.05 Å from the crystal's. The coordination there is 6.7. So it keeps its phase.", "energies": {"about": "The film's energy over that of its crystal and the gases, for the area of its two faces, so it's their mean. The cell takes up 10 H2O, as free molecules at 0 K.", "surface_energy_J_per_m2": {"r²SCAN+rVV10": -0.441, "r²SCAN": -0.438, "PBEsol": -0.528, "LDA": -0.939, "one-shot HSE06": -0.29}, "the_compound's_usual_phase": "monoclinic (P2₁/c)", "the_film's_energy_over_that_phase's_crystal_and_the_gases_meV_per_cation": {"r²SCAN+rVV10": -135.9, "r²SCAN": -135.0, "PBEsol": -162.9, "LDA": -289.5, "one-shot HSE06": -89.4}, "coverage": "10.12 × (H2O taken up) per nm²", "energy_of_the_change_from_the_bare_film_eV": {"for": "each (H2O taken up)", "r²SCAN+rVV10": -1.237, "r²SCAN": -1.097, "PBEsol": -1.117, "LDA": -1.516, "one-shot HSE06": -0.945, "methods_agree_on_the_sign": "yes"}}, "r²SCAN+rVV10_stress": {"about": "The film's stress beyond its crystal's, as the mean of its two faces. It's positive where a face would shrink, and x is along the cell's first axis.", "surface_stress_N_per_m": {"xx": 0.2, "yy": -0.91, "xy": -0.72}}, "levels_eV": {"the_top's_vacuum_over_the_bottom's": {"r²SCAN+rVV10": -0.01, "r²SCAN": -0.01, "PBEsol": -0.01, "LDA": -0.01}, "about_the_edges": "Against the vacuum beside each face. The film's own edges are its last filled and first empty levels, wherever in the film they lie. The crystal's edges are those of the bulk, placed by the mean potential at the middle layers' cations, so they leave out surface states and confinement.", "the_film's_own_edges": {"r²SCAN+rVV10": {"top": {"ionisation_energy": 5.52, "electron_affinity": 1.21}, "bottom": {"ionisation_energy": 5.53, "electron_affinity": 1.22}, "gap": 4.31}, "one-shot HSE06": {"top": {"ionisation_energy": 6.25, "electron_affinity": 0.77}, "bottom": {"ionisation_energy": 6.26, "electron_affinity": 0.78}, "gap": 5.48}}, "the_crystal's_edges": {"r²SCAN+rVV10": {"top": {"ionisation_energy": 5.5, "electron_affinity": 1.35}, "bottom": {"ionisation_energy": 5.5, "electron_affinity": 1.36}, "gap": 4.15}, "one-shot HSE06": {"top": {"ionisation_energy": 6.23, "electron_affinity": 0.91}, "bottom": {"ionisation_energy": 6.23, "electron_affinity": 0.92}, "gap": 5.31}}, "change_in_the_crystal's_ionisation_energy_from_the_bare_film_as_the_faces'_mean": {"r²SCAN+rVV10": -1.7, "one-shot HSE06": -1.7, "methods_agree_on_the_sign": "yes"}}, "r²SCAN+rVV10_structure": {"about": "Coordinations are Hoppe's effective ones, with their weighted bond lengths. An anion's charge is Bader's, with its hydrogens'. A face's anions are those down to 1.2 Å under its outer layer of cations.", "space_group_within_0.05_A": "P-1", "its_cut_leaves_two_like_faces": true, "the_crystal": {"coordination": 6.7, "bond_A": 2.143, "bader_charge_e": 2.67, "anions": ["4 O on 3 cations at 2.10 Å, -1.31 e", "4 O on 4 cations at 2.21 Å, -1.36 e"]}, "layers_of_cations_from_the_top": {"coordination": [6.7, 6.7, 6.7, 6.7, 6.7], "bond_A": [2.147, 2.14, 2.141, 2.14, 2.147], "bader_charge_e": [2.69, 2.67, 2.67, 2.67, 2.69]}, "spacings_between_them_A": [2.842, 2.846, 2.845, 2.842], "their_changes_from_the_crystal's_percent": [0.1, 0.3, 0.2, 0.1], "each_face's_anions_and_any_foreign_ones_inside": {"top": ["4 O on 3 cations at 2.12 Å, -1.31 e", "2 O on 4 cations at 2.19 Å, -1.36 e", "2 OH on 1 cation at 2.17 Å, -0.69 e", "2 OH on 2 cations at 2.15 Å, -0.69 e", "1 OH2 on 0 cations, -0.02 e", "2 OH2 on 1 cation at 2.36 Å, +0.00 e"], "bottom": ["4 O on 3 cations at 2.12 Å, -1.31 e", "2 O on 4 cations at 2.19 Å, -1.36 e", "2 OH on 1 cation at 2.17 Å, -0.69 e", "2 OH on 2 cations at 2.15 Å, -0.69 e", "1 OH2 on 0 cations, -0.02 e", "2 OH2 on 1 cation at 2.36 Å, +0.00 e"]}, "cell_A": [[7.328, 0.0, 0.0], [-3.15, 6.743, 0.0], [0.0, 0.0, 34.2]], "fractional_positions": {"H": "0.8145 0.6855 0.7950; 0.7872 0.6083 0.7502; 0.8549 0.9398 0.7500; 0.0898 0.7953 0.7468; 0.0012 0.1608 0.7398; 0.2731 0.7427 0.7339; 0.7618 0.3538 0.7305; 0.5018 0.5967 0.7304; 0.4617 0.2976 0.7150; 0.5038 0.8611 0.7021; 0.0610 0.2910 0.2979; 0.1031 0.8544 0.2850; 0.0630 0.5552 0.2695; 0.8033 0.7987 0.2694; 0.2917 0.4094 0.2660; 0.5635 0.9915 0.2601; 0.4752 0.3570 0.2532; 0.7102 0.2124 0.2500; 0.7779 0.5442 0.2498; 0.7506 0.4668 0.2050", "O": "0.8505 0.7301 0.7686; 0.8634 0.0624 0.7372; 0.2167 0.8423 0.7324; 0.7145 0.4488 0.7209; 0.4122 0.6341 0.7155; 0.3269 0.2390 0.7027; 0.9960 0.3535 0.6892; 0.5365 0.9862 0.6869; 0.9420 0.8428 0.6786; 0.1830 0.6803 0.6513; 0.5778 0.5196 0.6470; 0.1327 0.1689 0.6390; 0.7637 0.2644 0.6321; 0.7073 0.9077 0.6172; 0.3478 0.0064 0.6107; 0.8992 0.6467 0.6035; 0.3018 0.5019 0.5990; 0.5362 0.3310 0.5676; 0.9415 0.1817 0.5628; 0.4880 0.8253 0.5559; 0.1406 0.9291 0.5482; 0.0619 0.5639 0.5343; 0.7146 0.6669 0.5278; 0.2620 0.3157 0.5204; 0.6648 0.1605 0.5152; 0.9001 0.9914 0.4847; 0.3029 0.8362 0.4796; 0.8503 0.4849 0.4721; 0.5030 0.5879 0.4656; 0.4242 0.2227 0.4517; 0.0769 0.3266 0.4440; 0.6234 0.9701 0.4371; 0.0286 0.8208 0.4323; 0.2630 0.6499 0.4009; 0.6656 0.5051 0.3965; 0.2171 0.1454 0.3893; 0.8574 0.2440 0.3827; 0.8011 0.8872 0.3678; 0.4321 0.9829 0.3609; 0.9870 0.6321 0.3529; 0.3818 0.4716 0.3486; 0.6228 0.3091 0.3214; 0.0284 0.1658 0.3131; 0.5688 0.7982 0.3107; 0.2379 0.9129 0.2972; 0.1527 0.5179 0.2844; 0.8506 0.7036 0.2791; 0.3482 0.3098 0.2675; 0.7014 0.0895 0.2627; 0.7147 0.4222 0.2314", "Zr": "0.2492 0.9791 0.6697; 0.8340 0.0655 0.6679; 0.2880 0.4605 0.6645; 0.8568 0.5306 0.6630; 0.6254 0.6447 0.5887; 0.1857 0.7149 0.5850; 0.6538 0.1169 0.5808; 0.2166 0.1885 0.5781; 0.9858 0.3052 0.5042; 0.5493 0.3757 0.5026; 0.0155 0.7760 0.4973; 0.5791 0.8467 0.4957; 0.3483 0.9632 0.4218; 0.9110 0.0349 0.4191; 0.3791 0.4370 0.4149; 0.9394 0.5069 0.4112; 0.7080 0.6210 0.3369; 0.2768 0.6913 0.3354; 0.7306 0.0859 0.3320; 0.3157 0.1728 0.3302"}}, "notes_on_the_results": {"doubts": ["Some of its molecules are on no cation, and can turn at little cost, so its levels and the vacuum's step are those of just one of many nearly tied arrangements."]}, "run_times": ["a crystal's r²SCAN+rVV10 relaxation in VASP, with steps from PET-MAD (12 atoms): 274 s on 16 vCPUs (AMD EPYC).", "a search of the faces with the learned potential PET-MAD, 7 runs (60 to 90 atoms): 219 to 1,875 s each on 16 vCPUs (AMD EPYC, Intel Xeon).", "a film's r²SCAN+rVV10 relaxation in VASP, with steps from PET-MAD (60 atoms): 709 s on 16 vCPUs (AMD EPYC).", "a film's r²SCAN+rVV10 relaxation in VASP, with steps from PET-MAD, 6 runs (90 atoms): 571 to 948 s each on 32 vCPUs (AMD EPYC, Intel Xeon).", "relaxations with the learned potential PET-MAD, 3 runs (60 to 90 atoms): 36 to 57 s each on 8 vCPUs (AMD EPYC, Intel Xeon).", "a film's single points in VASP, in r²SCAN+rVV10, r²SCAN, PBEsol and the LDA, with Bader's charges by critic2 (90 atoms): 1,186 s on 32 vCPUs (Intel Xeon).", "a film's one-shot HSE06 single point in VASP, after one in r²SCAN+rVV10 (90 atoms): 1,769 s on 32 vCPUs (Intel Xeon).", "a crystal's single points in VASP, in r²SCAN+rVV10, r²SCAN, PBEsol and the LDA, with Bader's charges by critic2 (12 atoms): 274 s on 8 vCPUs (AMD EPYC).", "a crystal's one-shot HSE06 single point in VASP, after one in r²SCAN+rVV10, 2 runs (12 atoms): 165 to 197 s each on 8 vCPUs (AMD EPYC, Intel Xeon).", "a crystal's single points in VASP, in r²SCAN+rVV10, r²SCAN, PBEsol and the LDA, with Bader's charges by critic2 (12 atoms): 179 s on 16 vCPUs (AMD EPYC).", "a film's single points in VASP, in r²SCAN+rVV10, r²SCAN, PBEsol and the LDA, with Bader's charges by critic2 (60 atoms): 962 s on 16 vCPUs (Intel Xeon).", "a film's one-shot HSE06 single point in VASP, after one in r²SCAN+rVV10 (60 atoms): 1,140 s on 16 vCPUs (AMD EPYC).", "a molecule's r²SCAN+rVV10 relaxation in VASP, and its single points in the other functionals (3 atoms): 457 s on 16 vCPUs (AMD EPYC)."]}